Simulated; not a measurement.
{"formula": "PdSi3P4", "space_group": "I-42m", "property": "surface energy and band edges", "of": {"face": "(1 0 1)", "termination": "half a plane of Pd, with P at 0.61 Å beneath it as cut"}, "method": {"name": "r²SCAN on a slab, with HSE06 for the band edges that are marked so", "program": "dft", "known_error": "In our tests on ten faces, ionisation energies were on average 0.4 eV off in HSE06 and 0.8 in r²SCAN, and up to 1.1 and 1.7 too low (MgO), and seven faces' affinities 0.3 and 0.4 eV off on average, and up to 0.9 and 1.2; the surface energy is untested."}, "notes": ["The band edges are the crystal's own, and leave out the face's states in the gap.", "The cut leaves half of one plane on each side, and a face that ends in a whole plane can have very different values.", "The cut breaks 6.4 Pd–P (2.30 Å) and 6.4 Si–P (2.29 Å) bonds per nm², for the two new faces together.", "The slab is bare and stoichiometric. A learned potential (PET-OMat) chose its cut and starting positions, from which r²SCAN relaxed it, with its middle held. A reconstruction may have been missed."], "caution": "Some of these results are doubtful; see the notes after them.", "values": {"surface_energy_J_per_m2": 0.78, "ionisation_energy_eV": 5.71, "electron_affinity_eV": 5.24, "ionisation_energy_hse06_eV": 6.05, "electron_affinity_hse06_eV": 5.14, "filled_surface_states_above_valence_top_eV": 0.54, "tensile_surface_stress_averaged_over_directions_N_per_m": -0.1, "outer_atoms_move_out_from_slab_middle_A": {"Pd": -1.35}}, "structure": {"cell": {"a": 5.265, "c": 10.539}, "sites": [["Pd", "2a", 0, 0, 0], ["Si", "2b", 0, 0, 0.5], ["Si", "4d", 0, 0.5, 0.25], ["P", "8i", 0.2454, 0.2454, 0.3759]], "relaxed_in": "r²SCAN", "starting_structure": "a calculated one from the Alexandria database", "slab": {"atoms": 80, "thickness_A": 23.6, "surface_cell": {"a": 5.27, "b": 11.78, "gamma": 90.0}}}, "ground_state": {"method": "r²SCAN", "program": "dft", "energy_above_hull_meV_per_atom": 39, "magnetic_order": "none"}, "notes_on_the_results": {"notes": ["Relaxing forms new Pd–P bonds of 2.47 Å in place of severed ones.", "It moves Pd atoms by up to 2.1 Å, so the values are of a face that has rearranged, and may no longer end as it was cut.", "The remaining notes are on the crystal's structure and ground state.", "In r²SCAN, a gap as narrow as this crystal's is often half the real one, or less."]}, "run_times": {"this_property": ["The learned potential PET-OMat, first guess at the structure, which DFT may not use (8 atoms): 12 s on 4 vCPUs (AMD EPYC).", "The learned potential PET-OMat, screening and relaxations of candidate slabs, 3 runs (at most 128 atoms): from 35 s (1 face) to 5.7 min (13 faces) on 16 vCPUs (AMD EPYC), summing to 7.5 min.", "r²SCAN relaxation in a fixed cell, 7 runs (cell with vacuum): from 15 s (24 atoms, 16 k-points, 8 steps) to 2.4 min (40 atoms, 36 k-points, 6 steps) on 16 vCPUs, summing to 6.8 min.", "r²SCAN single point, 10 runs (cell with vacuum): from 13 s (48 atoms, 8 k-points) to 95 s (40 atoms, 81 k-points) on 16 vCPUs, summing to 7.1 min.", "r²SCAN single point, 5 runs: from 15 s (8 atoms, 250 k-points) to 58 s (8 atoms, 1,458 k-points) on 4 vCPUs (Intel Xeon), summing to 3.1 min.", "r²SCAN single point with band energies, 2 runs (bands at 18 k-points, cell with vacuum): 68 s (72 atoms, 12 k-points) and 2.5 min (80 atoms, 18 k-points) on 16 vCPUs (Intel Xeon).", "r²SCAN single point with band energies, 2 runs (8 atoms, bands at 1 k-point): 9 s (5×5×5 k-mesh) and 9 s (147 k-points) on 4 vCPUs (Intel Xeon).", "HSE06 single point with band energies (8 atoms, 5×5×5 k-mesh, bands at 5 k-points): 29 s on 16 vCPUs (Intel Xeon).", "HSE06 single point, 3 runs (cell with vacuum): from 35 s (24 atoms, 16 k-points) to 4.9 min (48 atoms, 8 k-points) on 16 vCPUs, summing to 8.4 min.", "Together these used 9.3 vCPU-hours.", "These runs were for 3 cuts of its faces together."]}}